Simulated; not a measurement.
{"formula": "Ti4ON3", "space_group": "Pm-3m", "property": "thermal expansion", "method": {"name": "the quasi-harmonic approximation to first order (Grüneisen's relation), by finite displacements in r²SCAN", "program": "The DFT code for the forces and stresses, with our own scripts for the phonons and their sums", "known_error": "In our test of r²SCAN on 24 metals, mostly elements, the mean coefficient near 300 K was typically 10% from the measured one, and nine in ten were within 27%."}, "notes": ["The phonons are frozen waves at 3 special wavevectors, in supercells of up to 32 atoms, with the crystal pulled and pushed by up to 0.8%.", "The modes and the stiffness are kept as at 0 K, so above 300 K a real crystal's coefficient usually rises further than these do.", "The full quasi-harmonic approximation, which lets the crystal soften as it swells and here, as a simplification, takes each frequency as a straight line in the strain, is no surer than the first order.", "The listed modes are at the volume of 0 K, and their Grüneisen parameters are for pressure from all sides. A single mode's is less sure than a group's, above all at a low frequency.", "Left out are defects, melting and other changes of phase, and any anharmonicity beyond the modes' shift with strain.", "A mean coefficient is over the directions, and at one temperature unless a range is named. The bulk moduli are Reuss's bound. Those at 0 and 300 K are the static lattice's at those temperatures' volumes, so they have only the softening that comes from swelling. The modes are grouped by frequency, and their Grüneisen parameters are weighted by heat capacity. Those, the thermal pressures and any compliances are at the volume of 0 K with zero-point motion, and the mean coefficient is the thermal pressure over three times the modulus there.", "Wavevectors q are in the reciprocal axes of the conventional cell."], "values": {"mean_linear_expansion_at_300_K_1e-6_per_K": 8.0, "mean_linear_expansion_by_temperature_1e-6_per_K": {"100 K": 3.0, "200 K": 6.3, "300 K": 8.0, "400 K": 8.9, "500 K": 9.4, "700 K": 10.0, "1000 K": 10.3, "1300 K": 10.5}, "mean_linear_expansion_from_300_to_1000_K_1e-6_per_K": 9.7, "fully_quasi_harmonic_expansion_at_300_K_1e-6_per_K": 8.4, "electrons_part_of_expansion_1e-6_per_K": 0.1, "mean_gruneisen_parameter_at_300_K": 1.95, "mean_frequency_by_third_of_the_modes_cm-1": {"lowest": 180, "middle": 364, "highest": 534}, "gruneisen_parameter_by_third_of_the_modes": {"lowest": 2.2, "middle": 1.8, "highest": 1.8}, "part_of_mean_expansion_by_third_of_the_modes_1e-6_per_K": {"lowest": 3.6, "middle": 2.5, "highest": 1.9}, "thermal_pressure_at_300_K_MPa_per_K": 6.6, "zero_point_swelling_percent_of_volume": 0.78, "volume_at_300_K_Å3_per_atom": 9.63, "density_at_300_K_g_per_cm3": 5.38, "static_bulk_modulus_GPa": 281, "bulk_modulus_at_0_K_GPa": 274, "bulk_modulus_at_300_K_GPa": 270, "heat_capacity_at_constant_pressure_at_300_K_J_per_K_mol_atoms": 19.8, "specific_heat_at_300_K_J_per_g_K": 0.635, "electrons_part_of_heat_capacity_J_per_K_mol_atoms": 0.3, "calculated_wavevectors": [{"at": "q = (1/4, 0, 0)", "percent_of_zone": 25.0, "modes_as_cm-1_and_gruneisen_parameter": [[98, 0.3], [98, 0.3], [142, 2.4], [176, 2.25], [187, 0.74], [187, 0.74], [200, 2.01], [225, 0.91], [225, 0.91], [239, 1.88], [269, 1.39], [269, 1.39], [453, 2.35], [453, 2.35], [487, 2.05], [506, 2.12], [506, 2.12], [519, 2.01], [519, 2.01], [532, 1.89], [541, 1.79], [541, 1.79], [542, 1.81], [558, 1.72]]}, {"at": "q = (1/2, 1/4, 0)", "percent_of_zone": 50.0, "modes_as_cm-1_and_gruneisen_parameter": [[143, 2.5], [177, 2.99], [180, 2.85], [180, 3.57], [185, 0.37], [199, 0.55], [216, 2.38], [218, 2.19], [222, 0.8], [262, 1.91], [264, 1.21], [265, 1.88], [442, 2.47], [467, 2.14], [494, 1.84], [505, 2.15], [513, 2.07], [523, 1.9], [524, 1.88], [524, 1.89], [532, 1.72], [538, 1.78], [548, 1.68], [557, 1.63]]}, {"at": "q = (1/2, 1/2, 1/4)", "percent_of_zone": 25.0, "modes_as_cm-1_and_gruneisen_parameter": [[160, 4.3], [160, 4.3], [169, 3.7], [171, 3.87], [185, 1.65], [202, 2.33], [202, 2.33], [210, 2.49], [228, 2.27], [251, 2.15], [251, 2.15], [265, 1.79], [458, 2.2], [478, 1.9], [478, 1.9], [510, 1.93], [510, 1.93], [518, 1.81], [527, 1.82], [529, 1.74], [543, 1.69], [543, 1.69], [561, 1.59], [575, 1.54]]}]}, "structure": {"cell": {"a": 4.238}, "sites": [["Ti", "1a", 0, 0, 0], ["Ti", "3c", 0, 0.5, 0.5], ["O", "1b", 0.5, 0.5, 0.5], ["N", "3d", 0.5, 0, 0]], "relaxed_in": "r²SCAN", "starting_structure": "an ordered model of a disordered alloy, made by putting other elements into a structure from the Materials Project or the Crystallography Open Database and relaxing it with the learned potential PET-OMat"}, "ground_state": {"method": "r²SCAN", "program": "dft", "energy_above_hull_meV_per_atom": 59, "magnetic_order": "none"}, "notes_on_the_results": {"notes": ["As a check, a set that samples the zone more coarsely (2 special wavevectors, in supercells of up to 16 atoms) gives a mean coefficient of 8.0 × 10⁻⁶/K and a mean Grüneisen parameter of 1.94. Both sets were chosen by the learned potentials PET-OMAD and PET-OMat, which give 7.7 and 12.8 × 10⁻⁶/K for the mean coefficient, on structures that the potentials relaxed and DFT didn't.", "In the coarser set of wavevectors, the Grüneisen parameters of the groups of modes differ by up to 0.21, and their mean frequencies by up to 6%.", "No mode at these wavevectors has a negative Grüneisen parameter.", "In DFT the crystal has no imaginary mode at the wavevectors that were calculated for these numbers, near the volume that zero-point motion gives it. The electrons are smeared by 0.25 eV, which can hide an instability that comes from states near the Fermi level. The crystal is stable throughout the zone in the learned potentials PET-OMAD and PET-OMat, on structures that the potentials relaxed and DFT didn't. But in the learned potential PET-MAD, which relaxes the structure in place of DFT, the crystal has an imaginary mode of 93i cm⁻¹ at rest or under a slight strain. None of the distortions that DFT tried, frozen in with nothing relaxed, lowers its energy noticeably. If it has a very soft mode after all, so few wavevectors miss what that adds.", "A separate calculation of its harmonic spectrum, by frozen waves, found no imaginary mode at its own wavevectors."]}, "run_times": {"this_property": ["The learned potential PET-OMAD, relaxation, and quasi-harmonic phonons in supercells (8-atom unit cell): 64 s on 4 vCPUs (AMD EPYC).", "The learned potential PET-MAD, relaxation, and quasi-harmonic phonons in supercells (8-atom unit cell): 88 s on 4 vCPUs (AMD EPYC).", "The learned potential PET-OMat, relaxation, and quasi-harmonic phonons in supercells (8-atom unit cell): 69 s on 4 vCPUs (AMD EPYC).", "The learned potential PET-MAD, search for soft phonons and shears in small supercells, with nothing relaxed (8-atom unit cell, 7 irreducible q-points): 36 s on 4 vCPUs (AMD EPYC).", "The learned potential PET-OMat, search for soft phonons and shears in small supercells, with nothing relaxed (8-atom unit cell, 7 irreducible q-points): 32 s on 4 vCPUs (AMD EPYC).", "r²SCAN single point, 9 runs (8 atoms, 1,372 k-points): 8 to 22 s each on 4 vCPUs (AMD EPYC), summing to 91 s.", "r²SCAN single point, 34 runs: from 8 s (24 atoms, 392 k-points) to 52 s (32 atoms, 96 k-points) on 16 vCPUs (AMD EPYC), summing to 18 min.", "Together these used 5.2 vCPU-hours."]}}